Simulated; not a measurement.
{"formula": "LaGaOSe2", "space_group": "Pca2_1", "property": "elastic stiffness", "method": {"name": "r²SCAN, from the stresses under strains of about 1% with the atoms relaxed, at 0 K", "program": "dft", "known_error": "In our tests of r²SCAN on semiconductors and insulators without moments, the bulk modulus was typically 6% from the measured one (167 crystals), and the shear modulus 4%, mostly too high (57)."}, "notes": ["The constants are the independent ones, in Voigt's notation, with x along a and y in the plane of a and b.", "The first three moduli are a polycrystal's, as Hill's means of Reuss's and Voigt's bounds, and they give the sound speeds and the Debye temperature. The hydrostatic bulk modulus is a single crystal's, in the limit of zero pressure. The minimum conductivity is Cahill's estimate of what vibrations alone would carry in the same solid fully disordered, at high temperature, and isn't the crystal's.", "An elastically stable crystal can still have unstable vibrations.", "The remaining notes are on the crystal's structure and ground state.", "The gap in r²SCAN is typically 20 to 30% too narrow, by our tests."], "structure": {"cell": {"a": 6, "b": 12.294, "c": 5.978}, "sites": [["La", "4a", 0.0025, 0.0953, 0], ["Ga", "4a", 0.0787, 0.3985, 0.4099], ["O", "4a", 0.2507, 0.9986, 0.7469], ["Se", "4a", 0.0068, 0.7795, 1.0021], ["Se", "4a", 0.0279, 0.4155, 1.0062]], "relaxed_in": "r²SCAN", "starting_structure": "a calculated one from the Materials Project"}, "values": {"bulk_modulus_GPa": 56.0, "shear_modulus_GPa": 33.3, "young_modulus_GPa": 83.3, "poisson_ratio": 0.25, "elastically_stable": true, "elastic_constants_GPa": {"C11": 110, "C12": 38.0, "C13": 20.1, "C22": 80.9, "C23": 36.7, "C33": 127, "C44": 32.8, "C55": 31.1, "C66": 32.6}, "density_g_per_cm3": 5.76, "hydrostatic_bulk_modulus_GPa": 55.7, "bulk_modulus_bounds_GPa": [55.7, 56.3], "shear_modulus_bounds_GPa": [32.4, 34.1], "universal_anisotropy_index": 0.28, "bulk_over_shear_modulus": 1.68, "young_moduli_along_x_y_z_GPa": [91.6, 60.6, 110], "linear_compressibilities_along_x_y_z_per_TPa": [5.64, 7.54, 4.8], "longitudinal_sound_speed_km_per_s": 4.17, "transverse_sound_speed_km_per_s": 2.4, "mean_sound_speed_km_per_s": 2.67, "debye_temperature_K": 283, "minimum_lattice_thermal_conductivity_W_per_m_K": 0.64}, "ground_state": {"method": "r²SCAN", "program": "dft", "energy_above_hull_meV_per_atom": 0, "magnetic_order": "none"}, "run_times": {"this_property": ["r²SCAN relaxation in a fixed cell for the elastic constants, 7 runs (20 atoms, 48 k-points): from 16 s (1 step) to 95 s (5 steps) on 16 vCPUs (AMD EPYC), summing to 6.9 min."]}}